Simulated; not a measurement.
{"formula": "Hf2PdZn16", "space_group": "R3m", "property": "plasma frequency and Fermi velocity", "method": {"name": "r²SCAN", "program": "The DFT code and BoltzTraP2 26.3.1", "known_error": "In our tests on 28 metals, its plasma frequencies missed the measured ones by 13% in the median and were mostly too high, most of all in the magnets Fe and FeSn, at 1.7 and 2.6 times the measured."}, "notes": ["BoltzTraP2 interpolated the bands from 1794 irreducible k-points. The sums over the Fermi surface are at 300 K, without spin–orbit coupling. The plasma frequency is Drude's, unscreened. All electrons are taken to have one mean free path λ, which isn't calculated. Correlations that make electrons heavier are left out."], "values": {"plasma_frequency_eV": 4.0, "rms_fermi_velocity_1e5_m_per_s": 5.89, "resistivity_times_mean_free_path_1e-16_ohm_m2": 19.0, "lowest_plasma_frequency_eV": 3.97, "highest_plasma_frequency_eV": 4.06, "resistivity_times_mean_free_path_along_best_axis_1e-16_ohm_m2": 18.8, "resistivity_times_mean_free_path_along_worst_axis_1e-16_ohm_m2": 19.3}, "structure": {"cell": {"a": 8.668, "c": 12.769}, "sites": [["Hf", "3a", 0, 0, 0], ["Hf", "3a", 0, 0, 0.3296], ["Pd", "3a", 0, 0, 0.5642], ["Zn", "3a", 0, 0, 0.7694], ["Zn", "9b", 0.1632, 0.8368, 0.1464], ["Zn", "9b", 0.1665, 0.8335, 0.4967], ["Zn", "9b", 0.1747, 0.8253, 0.8464], ["Zn", "18c", 0.0345, 0.3675, 0.3292]], "relaxed_in": "r²SCAN", "starting_structure": "a calculated one from the Alexandria database"}, "ground_state": {"method": "r²SCAN", "program": "dft", "energy_above_hull_meV_per_atom": 23, "magnetic_order": "none"}, "notes_on_the_results": {"notes": ["The plasma frequency is 3.97 eV in the ab plane and 4.06 along c, with a root mean square of 4.00. On their own k-mesh, these sums have 0.26 states per eV and atom at the Fermi level.", "The resistivity times λ is 18.8 × 10⁻¹⁶ Ω m² in the ab plane and 19.3 along c, with a harmonic mean of 19.0."]}, "run_times": {"this_property": ["r²SCAN single point with band energies, 10 runs (19 atoms, 175 k-points): from 25 s (bands at 44 k-points) to 4.5 min (bands at 897 k-points) on 16 vCPUs (Intel Xeon), summing to 20 min.", "BoltzTraP2, band interpolation and Boltzmann transport, 5 runs (19 atoms): from 3 s (4 bands, 44 irreducible k-points) to 17 s (6 bands, 1,794 irreducible k-points) on 4 vCPUs (AMD EPYC), summing to 31 s.", "Together these used 5.4 vCPU-hours."]}}